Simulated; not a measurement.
{"formula": "Ba3RhAg", "space_group": "P2_1/m", "property": "magnetic ground state among collinear orders", "method": {"name": "r²SCAN", "program": "dft", "known_error": "On metals with no moment on V to Ni or in an f shell in our tests, it told rightly whether a magnet has a net moment or is an antiferromagnet in 4 of 7, gave moments to 7 of 18 that have no magnetic order, and made weak magnets' moments several times too large. Its competing phases and elements may have used any of our builds. Put on one zero, their energies agreed within 0.13 meV per atom in nine of ten, but about one magnetic run in fifty ended in another state."}, "notes": ["The moments are spins alone, and a site's is that within a sphere whose radius is about 0.4 of its atom's shortest bond."], "caution": "Some of these results are doubtful; see the notes after them.", "values": {"magnetic_order": "antiferromagnetic", "kind_of_order_is_decided_in_this_method": false, "net_moment_μB_per_formula_unit": 0.0, "site_moments_μB": {"Rh": [0.27, -0.27]}, "list_of_orders": [{"order": "the ground state's order (spins opposed in all of the Rh–Rh pairs at 8.99 Å and all at 9.11 Å)", "energy_meV_per_magnetic_atom": -1.3}, {"order": "spins opposed in all of the Rh–Rh pairs at 8.99 Å and none at 9.11 Å", "energy_meV_per_magnetic_atom": -0.7}, {"order": "parallel spins", "energy_meV_per_magnetic_atom": 0}, {"order": "spins opposed in none of the Rh–Rh pairs at 8.99 Å and all at 9.11 Å", "energy_meV_per_magnetic_atom": 0.9}]}, "structure": {"cell": {"a": 8.998, "b": 4.884, "c": 9.278, "beta": 113.76}, "sites": [["Ba", "2e", 0.0734, 0.25, 0.2308], ["Ba", "2e", 0.3021, 0.25, 0.8991], ["Ba", "2e", 0.6591, 0.25, 0.4227], ["Rh", "2e", 0.031, 0.25, 0.5385], ["Ag", "2e", 0.6631, 0.25, 0.8241]], "relaxed_in": "r²SCAN", "starting_structure": "a calculated one from the Alexandria database"}, "ground_state": {"method": "r²SCAN", "program": "dft", "energy_above_hull_meV_per_atom": 59}, "notes_on_the_results": {"notes": ["By their coarse meshes of k-points, the list's energies can be several meV off.", "The magnetic order is undecided, since the lowest states are too close to rank with confidence. One of them has a net moment of 0.4 μB per formula unit, and the values are for another. Spins are parallel out to 7.36 Å, and opposed in all of the Rh–Rh pairs at 9.00 Å and in all at 9.09 Å. The spins form alternating (1 0 −1) layers, 7.6 Å apart. DFT often gives a metal weak moments that the real one lacks, so this one's may not be real.", "This is the lowest state found from 11 collinear starts. The list's distances and energies, per Rh, are from rougher runs with fewer k-points, on the structure relaxed from parallel spins. With the two compared states relaxed and with the full k-points, this state lies 1.9 meV per Rh below parallel spins. The list leaves out the state without moments, which lies at +12.7."]}}